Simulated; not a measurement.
{"material": "amorphous SiO₂/largely crystalline HfO₂ with an oxide layer of 75% Al and 25% Zr", "family": "dipole layers between amorphous silica and largely crystalline hafnia", "design": {"dopant": "Al", "codopant": "Zr", "share": 25}, "added_cations_1e14_per_cm2": {"Al": 5.44, "Zr": 1.81}, "method": "Learned potentials made this structure. NEP89 quenched the two films, and PET-MAD relaxed them, and then, with every mass set to 25 u, melted the middle of the stack at 5000 K, held it at 3200 K for 4.5 ps, cooled it to 1400 K in 9 ps and then to 100 K, and relaxed it. r²SCAN at 500 eV (PAW, Γ point, dipole correction) then relaxed it for up to 12 steps, towards 0.12 eV/Å. Atoms tagged 0 stayed where the potentials put them, and those tagged 2 moved as one body. The undoped stacks' and crystalline oxides' values were calculated beforehand in the DFT code, with the same PAW files. A threshold shift is the vacuum step of a blank, which is the same stack with a layer of HfO₂, less this stack's.", "check_against_measurements": "This method missed its check: for six elements, differences between mean shifts were 0.32 V off, where 0.25 was allowed and predicting no change gives 0.44. That supports a large change's direction, and not its size. The other quantities are unchecked. Measured with Al alone, in other stacks: +40 mV for each 10¹⁴/cm² (Suarez-Segovia et al., IEEE Electron Device Letters), and +0.12 V for 0.56 nm of its oxide (Zheng et al., IEEE Transactions on Electron Devices, 2022). No measured shift was compared for Zr.", "limits": "There is no silicon channel, gate metal or fixed charge, and the layer was put at the interface by hand. The potentials have no explicit long-range electrostatics. PET-MAD's energies favour large dipoles more than r²SCAN's do, so it probably exaggerates differences between layers. The slab's free faces can set its gap. The melt's height is fixed by an assumed volume for each oxide, which the added thickness mostly repeats.", "note": "This is one small glass. Its step scatters from glass to glass by 0.6 to 1.2 V, depending on the layer, so only the mean of many is a prediction. A state's shares are as the DFT code divides it among the atoms, and another division would give other shares.", "zero_of_the_shifts": "The blank only adds HfO₂ to HfO₂, which should shift nothing, yet its vacuum step lies 0.26 ± 0.05 V from that of the stack with no layer, for an unknown cause. So the zero of these shifts is unsure by about that much, and those from the blank were mostly more negative than the measured ones.", "threshold_shift_of_all_cells_V": {"mean": 0.137, "standard_error": 0.077, "cells": 126, "mean_from_the_stack_with_no_layer": 0.397}, "r2SCAN": {"vacuum_step_hafnia_less_silica_eV": -2.426, "slab_gap_eV": 3.816, "highest_filled_state_shares": {"Si": 0.02, "O": 0.96, "Hf": 0.01, "Al": 0.01, "Zr": 0.0}, "lowest_empty_state_shares": {"Si": 0.01, "O": 0.36, "Hf": 0.42, "Al": 0.0, "Zr": 0.2}, "threshold_shift_V": 0.509, "largest_force_left_eV_per_angstrom": 0.108, "dopants": {"Al": {"effective_coordination_number": 3.87, "oxygen_bond_angstrom": 1.764, "share_of_its_oxygens_on_Si": 0.4, "share_of_its_oxygens_on_Hf": 0.55}, "Zr": {"effective_coordination_number": 5.49, "oxygen_bond_angstrom": 2.101, "share_of_its_oxygens_on_Si": 0.25, "share_of_its_oxygens_on_Hf": 0.75}}, "Si_O_Si_bridges": 40, "oxygens_on_one_Si": 16, "O_O_bonds": 0}, "structure_from_the_learned_potentials": {"cell_angstrom": [10.5, 10.5, 28.0], "elements": "Si Si O O Si O Si O O O O O Si O O O Si O O O O Si O O Si O O O O O Si O O O O O O Si O O Si O O O Si O O O O O O Si O Si O O O Si O Si Si O Si Si Si Si Si O Si O Si O O O O Hf O Hf O O Hf O O Hf Hf Hf O Hf Hf O Hf O O O O O O O O Hf Hf O O O Hf Hf O Hf O O O O O Hf O O Hf Hf O O O Hf O O O O O Hf O O O Hf Hf O O O O Hf Hf Hf O O O O Al O O Al O O O O Al Zr O O O O O Al O Al Zr Al O", "tags": "111011001010100101001111001110011000111011100111001000000111101000000110222122221111121121111222212122212212221121122211112111211122212211212121111111111111111111111", "positions_angstrom": [[3.166, 9.905, 12.45], [10.425, 2.903, 11.596], [9.51, 8.159, 9.482], [8.092, 8.083, 7.52], [0.045, 2.0, 8.55], [7.422, 5.97, 13.957], [3.524, 4.917, 7.545], [3.116, 3.634, 6.601], [3.159, 10.215, 10.846], [4.098, 6.416, 5.053], [4.04, 3.215, 11.266], [0.769, 2.7, 5.624], [1.57, 7.298, 17.1], [2.774, 8.664, 6.023], [2.64, 6.227, 7.186], [7.737, 1.558, 9.443], [5.498, 5.743, 5.685], [0.16, 2.252, 10.126], [1.29, 6.825, 5.097], [4.812, 10.078, 5.617], [5.593, 9.087, 10.699], [4.772, 3.534, 9.879], [3.055, 8.383, 12.936], [1.272, 9.375, 9.392], [6.309, 0.128, 5.811], [5.06, 5.32, 7.192], [5.238, 4.471, 13.35], [3.557, 7.978, 9.566], [3.649, 4.433, 9.076], [6.863, 2.955, 7.255], [2.055, 2.389, 6.58], [5.209, 2.166, 9.072], [9.916, 5.596, 13.811], [10.346, 6.828, 7.438], [1.585, 2.335, 8.138], [8.13, 5.674, 8.533], [6.749, 8.705, 12.943], [8.289, 1.1, 10.909], [7.022, 0.568, 11.782], [6.619, 6.899, 5.629], [10.176, 9.678, 9.463], [10.08, 0.419, 8.347], [5.983, 6.874, 9.388], [3.594, 10.123, 8.052], [2.75, 7.057, 5.792], [7.873, 6.219, 11.123], [6.208, 4.344, 10.029], [0.816, 2.453, 12.873], [6.418, 1.572, 5.052], [9.166, 7.465, 5.198], [8.884, 2.322, 11.811], [3.431, 10.082, 6.446], [10.021, 4.987, 5.687], [7.791, 7.989, 5.912], [2.642, 0.963, 6.082], [6.151, 4.342, 5.078], [6.517, 0.387, 7.396], [4.934, 7.616, 10.353], [9.366, 10.354, 10.742], [2.892, 9.463, 9.419], [6.017, 9.85, 12.036], [9.66, 3.036, 7.607], [7.038, 5.712, 9.809], [9.029, 7.041, 8.359], [10.364, 6.546, 5.828], [6.956, 3.012, 5.621], [6.589, 1.735, 8.282], [8.534, 3.008, 5.225], [9.867, 3.431, 6.032], [0.17, 4.476, 11.448], [5.913, 5.469, 14.36], [7.341, 9.453, 5.359], [5.887, 7.36, 22.942], [8.28, 9.109, 20.934], [3.08, 0.359, 22.889], [5.623, 4.14, 17.578], [5.558, 2.11, 21.131], [9.697, 0.356, 21.42], [5.887, 0.36, 22.942], [3.03, 9.11, 20.932], [8.683, 4.63, 15.058], [4.314, 3.847, 19.219], [6.676, 8.087, 16.016], [10.255, 9.158, 18.646], [1.659, 1.624, 14.496], [7.031, 9.109, 22.519], [0.091, 3.334, 15.344], [3.137, 2.209, 18.558], [4.445, 7.36, 21.415], [1.868, 2.305, 17.0], [3.226, 9.114, 18.785], [4.696, 2.419, 16.925], [2.041, 0.223, 13.206], [5.558, 5.609, 21.13], [3.029, 2.11, 20.933], [0.638, 0.356, 22.945], [3.029, 5.613, 20.933], [1.586, 7.472, 18.767], [8.328, 3.86, 22.894], [8.325, 5.616, 18.762], [1.783, 5.606, 22.52], [5.887, 3.86, 22.944], [0.308, 9.108, 21.132], [8.863, 9.571, 17.106], [7.032, 5.609, 22.52], [1.783, 2.107, 22.52], [1.82, 3.833, 18.992], [7.032, 2.108, 22.52], [0.637, 3.857, 22.948], [3.078, 3.859, 22.888], [3.946, 0.469, 19.24], [6.52, 6.184, 18.042], [8.279, 2.11, 20.936], [5.083, 7.227, 16.927], [1.504, 10.019, 18.367], [3.079, 7.36, 22.891], [9.695, 7.357, 21.42], [4.446, 3.86, 21.416], [10.375, 0.504, 15.17], [9.396, 7.326, 19.21], [7.176, 3.778, 18.73], [2.853, 5.583, 18.862], [0.307, 5.607, 21.133], [8.07, 2.759, 14.91], [3.264, 0.49, 15.525], [3.047, 7.912, 16.782], [0.307, 2.108, 21.135], [4.747, 1.452, 15.102], [4.091, 5.432, 17.24], [9.627, 3.929, 19.246], [0.639, 7.357, 22.945], [1.784, 9.106, 22.519], [9.695, 3.857, 21.421], [9.161, 5.134, 16.937], [8.328, 7.36, 22.895], [8.329, 0.358, 22.893], [5.125, 9.087, 17.799], [8.363, 2.093, 18.899], [4.447, 0.361, 21.417], [6.827, 9.926, 17.229], [5.558, 9.11, 21.129], [9.519, 0.367, 19.364], [8.279, 5.611, 20.935], [4.728, 10.462, 12.91], [3.748, 6.829, 13.086], [1.451, 5.676, 17.077], [6.368, 4.714, 15.752], [0.778, 5.624, 12.585], [4.145, 7.239, 19.256], [3.435, 2.67, 14.084], [4.798, 6.663, 14.643], [4.727, 6.712, 11.661], [7.142, 8.973, 14.591], [8.814, 7.096, 12.644], [0.389, 8.209, 16.507], [2.571, 5.41, 12.97], [0.141, 7.203, 12.102], [6.494, 0.067, 15.337], [9.5, 2.163, 17.294], [9.878, 9.352, 15.601], [8.876, 8.647, 14.369], [3.689, 3.906, 12.793], [0.438, 3.751, 17.433], [9.446, 1.955, 15.556], [6.847, 1.056, 18.244]]}, "structure_after_r2SCAN": {"cell_angstrom": [10.5, 10.5, 28.0], "elements": "Si Si O O Si O Si O O O O O Si O O O Si O O O O Si O O Si O O O O O Si O O O O O O Si O O Si O O O Si O O O O O O Si O Si O O O Si O Si Si O Si Si Si Si Si O Si O Si O O O O Hf O Hf O O Hf O O Hf Hf Hf O Hf Hf O Hf O O O O O O O O Hf Hf O O O Hf Hf O Hf O O O O O Hf O O Hf Hf O O O Hf O O O O O Hf O O O Hf Hf O O O O Hf Hf Hf O O O O Al O O Al O O O O Al Zr O O O O O Al O Al Zr Al O", "tags": "111011001010100101001111001110011000111011100111001000000111101000000110222122221111121121111222212122212212221121122211112111211122212211212121111111111111111111111", "positions_angstrom": [[3.096, 9.906, 12.392], [10.438, 2.906, 11.519], [9.481, 8.154, 9.494], [8.092, 8.083, 7.52], [0.039, 1.974, 8.51], [7.381, 6.036, 13.758], [3.524, 4.917, 7.545], [3.116, 3.634, 6.601], [3.09, 10.22, 10.798], [4.098, 6.416, 5.053], [4.011, 3.134, 11.203], [0.769, 2.7, 5.624], [1.522, 7.319, 16.802], [2.774, 8.664, 6.023], [2.64, 6.227, 7.186], [7.737, 1.593, 9.442], [5.498, 5.743, 5.685], [0.132, 2.185, 10.089], [1.29, 6.825, 5.097], [4.812, 10.078, 5.617], [5.54, 9.157, 10.554], [4.75, 3.514, 9.838], [2.989, 8.388, 12.876], [1.231, 9.369, 9.332], [6.309, 0.128, 5.811], [5.06, 5.32, 7.192], [5.18, 4.525, 13.165], [3.499, 7.972, 9.507], [3.625, 4.44, 9.075], [6.863, 2.955, 7.255], [2.055, 2.389, 6.58], [5.193, 2.15, 9.038], [9.876, 5.642, 13.621], [10.346, 6.828, 7.438], [1.585, 2.335, 8.138], [8.13, 5.674, 8.533], [6.657, 8.698, 12.784], [8.284, 1.11, 10.895], [6.988, 0.597, 11.747], [6.619, 6.899, 5.629], [10.14, 9.677, 9.429], [10.042, 0.405, 8.3], [5.958, 6.898, 9.296], [3.594, 10.123, 8.052], [2.75, 7.057, 5.792], [7.829, 6.238, 11.04], [6.165, 4.354, 9.993], [0.91, 2.531, 12.756], [6.418, 1.572, 5.052], [9.166, 7.465, 5.198], [8.917, 2.299, 11.824], [3.431, 10.082, 6.446], [10.021, 4.987, 5.687], [7.791, 7.989, 5.912], [2.642, 0.963, 6.082], [6.151, 4.342, 5.078], [6.517, 0.387, 7.396], [4.91, 7.657, 10.243], [9.331, 10.345, 10.717], [2.845, 9.458, 9.375], [5.96, 9.88, 11.913], [9.66, 3.036, 7.607], [6.988, 5.72, 9.743], [9.029, 7.041, 8.359], [10.364, 6.546, 5.828], [6.956, 3.012, 5.621], [6.589, 1.735, 8.282], [8.534, 3.008, 5.225], [9.867, 3.431, 6.032], [0.124, 4.476, 11.299], [5.879, 5.528, 14.144], [7.341, 9.453, 5.359], [5.789, 7.362, 22.652], [8.182, 9.11, 20.645], [2.982, 0.361, 22.6], [5.559, 4.143, 17.333], [5.46, 2.111, 20.841], [9.598, 0.357, 21.13], [5.789, 0.362, 22.652], [2.932, 9.112, 20.643], [8.601, 4.658, 14.813], [4.23, 3.85, 18.947], [6.685, 8.065, 15.827], [10.226, 9.163, 18.366], [1.643, 1.671, 14.416], [6.933, 9.11, 22.23], [-0.036, 3.374, 15.089], [3.084, 2.198, 18.204], [4.347, 7.361, 21.126], [1.802, 2.326, 16.628], [3.172, 9.13, 18.488], [4.651, 2.439, 16.696], [1.983, 0.218, 13.165], [5.46, 5.61, 20.84], [2.931, 2.112, 20.643], [0.54, 0.358, 22.656], [2.931, 5.614, 20.643], [1.503, 7.51, 18.468], [8.23, 3.862, 22.604], [8.25, 5.632, 18.491], [1.685, 5.608, 22.23], [5.789, 3.862, 22.654], [0.21, 9.11, 20.842], [8.852, 9.585, 16.84], [6.934, 5.61, 22.231], [1.684, 2.109, 22.23], [1.759, 3.813, 18.649], [6.934, 2.11, 22.231], [0.539, 3.859, 22.658], [2.98, 3.861, 22.598], [3.884, 0.484, 18.953], [6.449, 6.199, 17.835], [8.181, 2.112, 20.646], [5.04, 7.229, 16.683], [1.454, 10.066, 18.084], [2.981, 7.361, 22.602], [9.597, 7.359, 21.131], [4.348, 3.862, 21.126], [10.302, 0.554, 14.924], [9.331, 7.34, 18.934], [7.129, 3.787, 18.455], [2.777, 5.58, 18.566], [0.209, 5.609, 20.844], [7.938, 2.788, 14.706], [3.294, 0.457, 15.411], [3.005, 7.929, 16.521], [0.209, 2.109, 20.845], [4.749, 1.397, 14.876], [4.034, 5.444, 16.982], [9.569, 3.932, 18.97], [0.541, 7.359, 22.655], [1.686, 9.108, 22.229], [9.597, 3.858, 21.131], [9.107, 5.167, 16.685], [8.23, 7.361, 22.605], [8.23, 0.36, 22.603], [5.09, 9.083, 17.567], [8.305, 2.096, 18.608], [4.349, 0.362, 21.127], [6.815, 9.893, 17.03], [5.459, 9.112, 20.84], [9.445, 0.363, 19.081], [8.181, 5.613, 20.645], [4.673, 10.481, 12.82], [3.688, 6.836, 12.938], [1.399, 5.699, 16.79], [6.322, 4.781, 15.543], [0.751, 5.636, 12.411], [4.05, 7.24, 18.984], [3.437, 2.665, 13.967], [4.762, 6.707, 14.472], [4.716, 6.774, 11.562], [7.117, 8.958, 14.402], [8.83, 7.163, 12.461], [0.365, 8.24, 16.199], [2.529, 5.409, 12.835], [0.167, 7.228, 11.935], [6.488, 0.043, 15.153], [9.452, 2.168, 17.022], [9.859, 9.397, 15.332], [8.845, 8.69, 14.122], [3.633, 3.899, 12.678], [0.34, 3.78, 17.14], [9.335, 1.976, 15.277], [6.79, 1.074, 17.948]]}, "run_times": ["melt and quench of 2 cells with the learned potential PET-MAD, 64 runs (165 atoms): 2,112 to 6,407 s each on 4 vCPUs (AMD EPYC, Intel Xeon).", "r²SCAN relaxation, 128 runs (165 atoms): 99 to 1,020 s each on 16 vCPUs (AMD EPYC, Intel Xeon).", "HSE06 single point, 3 runs (165 atoms): 383 to 416 s each on 16 vCPUs (AMD EPYC)."]}